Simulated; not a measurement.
{"material": "SnSe₂ on InSe", "family": "stacked monolayers of unlike semiconductors", "design": {"first": "InSe", "second": "SnSe2"}, "what": "The band offsets of one monolayer on another. The barrier for an electron is the second sheet's conduction edge less the first's, and for a hole the first's valence edge less the second's. Where a sheet's two faces are of different elements, the one named last faces the other sheet. A polar sheet's free structure may be given either way up. No sheet's stability was tested. Structures are Cartesian, in Å.", "method": "Each free sheet is relaxed in r²SCAN+rVV10 within its structure type, after a rough relaxation in PBEsol. Its band edges against the vacuum are HSE06's, with r²SCAN's shift by spin–orbit coupling. A slightly strained common cell, relaxed in r²SCAN+rVV10, adds the dipole that joining makes. It stands for a twisted or incommensurate stack, on which the spacing and binding depend. The sheets' mixing of states and screening of each other are left out, as are excitons, and an alloy is one ordered cell. All is in VASP, without spin polarisation.", "check_against_measurements": {"summary": "No barrier for electrons was scored against a measurement in this family. Five between dichalcogenides of Mo, W or Pt were missed by 0.07 eV on average (Baranowski 2017, Li 2021, Catanzaro 2023, Zhao 2024, Zhang 2025). The one that was found for another sheet, from MoS₂ into BN, is converted from two measurements for holes that disagree (Xing 2020, Huberich 2026), and the calculation is 1.3 eV under their mean. The barrier for holes failed its check, mostly through doubtful measurements that it missed by up to 2.8 eV, as from WSe₂ into SnS₂ (Zribi 2019). It was 0.4 to 0.5 eV too small into BN from three dichalcogenides (Ulstrup 2019, Sushko 2020, Magorrian 2022), and 0.4 too large from MoSe₂ into PbI₂ (Xiao 2020). From WS₂ into GaS it is 0.97 eV, against 0.58 for stoichiometric GaS and 0.92 for a sulphur-poor film (Lu 2021). The least change below is a guess from those misses. No binding energy was checked.", "properties": {"barrier for electrons": {"bar": "unchecked", "least_change_taken_as_resolved": "0.6 eV"}}, "failed": {"barrier for holes": "an error in a change of 1.12 eV, against a bar of 0.35 and 1.07 for predicting no change, mostly through three doubtful measurements among nine"}}, "caution": "Some of these results are doubtful; see the notes after them.", "first": {"name": "InSe", "formula": "InSe", "structure_type": "like GaSe, with pairs of bonded cations", "edges_against_the_facing_vacuum_eV": {"r2SCAN": {"valence": -6.247, "conduction": -4.191}, "HSE06": {"valence": -6.51, "conduction": -4.098}, "HSE06_with_spin_orbit_shift": {"valence": -6.481, "conduction": -4.092}}, "edges_in_this_cell's_zone": ["0.26 Å⁻¹ from Γ", "Γ"], "gap_eV": 2.388, "least_direct_gap_eV": 2.426, "vacuum_rise_from_far_to_facing_side_eV": 0.0, "before_relaxing": {"symbols": ["Se", "In", "In", "Se"], "cell": [[4.0348, 0.0, 0.0], [-2.0174, 3.494239, 0.0], [0.0, 0.0, 19.238218]], "positions": [[0.0, 2.329493, 7.0], [0.0, 0.0, 8.199109], [0.0, 0.0, 11.039109], [0.0, 2.329493, 12.238218]]}, "relaxed": {"symbols": ["Se", "In", "In", "Se"], "cell": [[4.011502, 0.0, 0.0], [-2.005751, 3.474063, 0.0], [0.0, 0.0, 19.338105]], "positions": [[-0.0, 2.316042, 7.0], [-0.0, 0.0, 8.276036], [-0.0, 0.0, 11.062069], [-0.0, 2.316042, 12.338105]]}}, "second": {"name": "SnSe2", "formula": "SnSe2", "structure_type": "octahedra, like CdI₂", "edges_against_the_facing_vacuum_eV": {"r2SCAN": {"valence": -6.34, "conduction": -5.214}, "HSE06": {"valence": -6.574, "conduction": -5.08}, "HSE06_with_spin_orbit_shift": {"valence": -6.52, "conduction": -5.068}}, "edges_in_this_cell's_zone": ["Γ", "M"], "gap_eV": 1.452, "least_direct_gap_eV": 1.83, "vacuum_rise_from_far_to_facing_side_eV": -0.0, "before_relaxing": {"symbols": ["Se", "Sn", "Se"], "cell": [[3.7037, 0.0, 0.0], [-1.85185, 3.207498, 0.0], [0.0, 0.0, 16.922763]], "positions": [[-0.0, 2.138332, 7.0], [0.0, 0.0, 8.461381], [1.85185, 1.069166, 9.922763]]}, "relaxed": {"symbols": ["Se", "Sn", "Se"], "cell": [[3.819432, 0.0, 0.0], [-1.909716, 3.307725, 0.0], [0.0, 0.0, 17.158352]], "positions": [[-0.0, 2.20515, 7.0], [-0.0, 0.0, 8.579176], [1.909716, 1.102575, 10.158352]]}}, "alignment": "type II, with electrons in SnSe₂ and holes in InSe, 1.44 eV apart", "barriers_from_first_into_second_eV": {"electron": -0.952, "hole": 0.016}, "stack": {"principal_strains": [[-0.0045, -0.0045], [0.0046, 0.0046]], "spacing_A": 3.516, "rigid_binding_meV_per_A2": 11.91, "rise_of_second_sheet_by_the_dipole_eV": 0.023, "before_relaxing": {"symbols": ["Se", "In", "In", "Se", "Se", "In", "In", "Se", "Se", "In", "In", "Se", "Se", "In", "In", "Se", "Se", "In", "In", "Se", "Se", "In", "In", "Se", "Se", "In", "In", "Se", "Se", "In", "In", "Se", "Se", "In", "In", "Se", "Se", "In", "In", "Se", "Se", "In", "In", "Se", "Se", "In", "In", "Se", "Se", "Sn", "Se", "Se", "Sn", "Se", "Se", "Sn", "Se", "Se", "Sn", "Se", "Se", "Sn", "Se", "Se", "Sn", "Se", "Se", "Sn", "Se", "Se", "Sn", "Se", "Se", "Sn", "Se", "Se", "Sn", "Se", "Se", "Sn", "Se", "Se", "Sn", "Se", "Se", "Sn", "Se"], "cell": [[13.833846, 0.0, 0.0], [6.916923, 11.980462, 0.0], [0.0, 0.0, 25.772457]], "positions": [[16.139487, 7.986975, 7.0], [17.292307, 9.983718, 8.276036], [17.292307, 9.983718, 11.062069], [16.139487, 7.986975, 12.338105], [12.681025, 5.990231, 7.0], [13.833846, 7.986975, 8.276036], [13.833846, 7.986975, 11.062069], [12.681025, 5.990231, 12.338105], [12.681025, 1.996744, 7.0], [13.833846, 3.993487, 8.276036], [13.833846, 3.993487, 11.062069], [12.681025, 1.996744, 12.338105], [9.222564, 7.986975, 7.0], [10.375384, 9.983718, 8.276036], [10.375384, 9.983718, 11.062069], [9.222564, 7.986975, 12.338105], [9.222564, 3.993487, 7.0], [10.375384, 5.990231, 8.276036], [10.375384, 5.990231, 11.062069], [9.222564, 3.993487, 12.338105], [9.222564, -0.0, 7.0], [10.375384, 1.996744, 8.276036], [10.375384, 1.996744, 11.062069], [9.222564, -0.0, 12.338105], [5.764103, 5.990231, 7.0], [6.916923, 7.986975, 8.276036], [6.916923, 7.986975, 11.062069], [5.764103, 5.990231, 12.338105], [5.764102, 1.996744, 7.0], [6.916923, 3.993487, 8.276036], [6.916923, 3.993487, 11.062069], [5.764102, 1.996744, 12.338105], [12.681025, 9.983718, 7.0], [6.916923, 0.0, 8.276036], [6.916923, 0.0, 11.062069], [12.681025, 9.983718, 12.338105], [2.305641, 3.993487, 7.0], [3.458462, 5.990231, 8.276036], [3.458462, 5.990231, 11.062069], [2.305641, 3.993487, 12.338105], [2.305641, 0.0, 7.0], [3.458461, 1.996744, 8.276036], [3.458461, 1.996744, 11.062069], [2.305641, 0.0, 12.338105], [5.764103, 9.983718, 7.0], [0.0, 0.0, 8.276036], [0.0, 0.0, 11.062069], [5.764103, 9.983718, 12.338105], [15.740059, 9.692931, 18.772457], [17.336272, 11.228888, 17.193281], [15.207988, 11.843271, 15.614105], [14.675917, 6.006635, 18.772457], [16.27213, 7.542592, 17.193281], [14.143846, 8.156975, 15.614105], [13.611775, 2.320339, 18.772457], [15.207988, 3.856296, 17.193281], [13.079704, 4.470679, 15.614105], [12.015562, 8.771357, 18.772457], [13.611775, 10.307314, 17.193281], [11.483491, 10.921697, 15.614105], [10.95142, 5.085061, 18.772457], [12.547633, 6.621018, 17.193281], [10.419349, 7.235401, 15.614105], [9.887278, 1.398765, 18.772457], [11.483491, 2.934722, 17.193281], [9.355207, 3.549105, 15.614105], [8.291065, 7.849783, 18.772457], [9.887278, 9.38574, 17.193281], [7.758994, 10.000123, 15.614105], [7.226923, 4.163487, 18.772457], [8.823136, 5.699444, 17.193281], [6.694852, 6.313827, 15.614105], [6.162781, 0.477191, 18.772457], [7.758994, 2.013148, 17.193281], [5.63071, 2.627531, 15.614105], [4.566568, 6.928209, 18.772457], [6.162781, 8.464166, 17.193281], [17.868343, 9.078549, 15.614105], [3.502426, 3.241913, 18.772457], [5.098639, 4.77787, 17.193281], [16.804201, 5.392253, 15.614105], [9.355207, 11.536079, 18.772457], [4.034497, 1.091574, 17.193281], [1.906213, 1.705957, 15.614105], [19.464556, 10.614505, 18.772457], [0.31, 0.17, 17.193281], [12.015562, 0.784383, 15.614105]]}, "relaxed": {"symbols": ["Se", "In", "In", "Se", "Se", "In", "In", "Se", "Se", "In", "In", "Se", "Se", "In", "In", "Se", "Se", "In", "In", "Se", "Se", "In", "In", "Se", "Se", "In", "In", "Se", "Se", "In", "In", "Se", "Se", "In", "In", "Se", "Se", "In", "In", "Se", "Se", "In", "In", "Se", "Se", "In", "In", "Se", "Se", "Sn", "Se", "Se", "Sn", "Se", "Se", "Sn", "Se", "Se", "Sn", "Se", "Se", "Sn", "Se", "Se", "Sn", "Se", "Se", "Sn", "Se", "Se", "Sn", "Se", "Se", "Sn", "Se", "Se", "Sn", "Se", "Se", "Sn", "Se", "Se", "Sn", "Se", "Se", "Sn", "Se"], "cell": [[13.833846, 0.0, 0.0], [6.916923, 11.980462, 0.0], [0.0, 0.0, 26.023179]], "positions": [[16.139553, 7.987142, 7.0], [17.292052, 9.983307, 8.284525], [17.293458, 9.982151, 11.068153], [16.139603, 7.985689, 12.35989], [12.680994, 5.990299, 7.000078], [13.834141, 7.9868, 8.284796], [13.834467, 7.986917, 11.0683], [12.679991, 5.994292, 12.357843], [12.681426, 1.996782, 7.000712], [13.833964, 3.99423, 8.284607], [13.833853, 3.994251, 11.068266], [12.683644, 2.002069, 12.356343], [9.222135, 7.987248, 7.000718], [10.375833, 9.983448, 8.284545], [10.375421, 9.984103, 11.069221], [9.217913, 7.988737, 12.35659], [9.222543, 3.993719, 7.000808], [10.375786, 5.990693, 8.284222], [10.376528, 5.992898, 11.066468], [9.22085, 3.998491, 12.342265], [9.222959, 0.000136, 7.000607], [10.375623, 1.997063, 8.283957], [10.377358, 1.996464, 11.065726], [9.228964, 0.00156, 12.349537], [5.763855, 5.990417, 7.000595], [6.916473, 7.986836, 8.284371], [6.916539, 7.988206, 11.068366], [5.75749, 5.987536, 12.350295], [5.764049, 1.996377, 7.000806], [6.916584, 3.993526, 8.283717], [6.915674, 3.994029, 11.064312], [5.76603, 1.990471, 12.344854], [12.680835, 9.983566, 7.000331], [6.917334, -0.000644, 8.284093], [6.917444, -0.002222, 11.065876], [12.684859, 9.981153, 12.357394], [2.305705, 3.993177, 7.000294], [3.457734, 5.990302, 8.28456], [3.456466, 5.990223, 11.067514], [2.304149, 3.990325, 12.357521], [2.305578, -0.000269, 7.000936], [3.45837, 1.996867, 8.284291], [3.456266, 1.995944, 11.06763], [2.306952, -0.002838, 12.360064], [5.764245, 9.984041, 7.000809], [-4.4e-05, 0.000226, 8.284546], [0.000378, -0.000334, 11.06986], [5.763446, 9.985185, 12.360141], [15.742224, 9.691625, 19.019196], [17.338734, 11.229663, 17.445843], [15.198743, 11.841344, 15.87476], [14.675392, 6.006024, 19.017814], [16.272962, 7.543342, 17.443112], [14.14173, 8.156502, 15.86503], [13.610869, 2.318512, 19.020147], [15.207858, 3.855104, 17.443649], [13.080611, 4.464924, 15.86656], [12.014835, 8.773833, 19.018804], [13.611646, 10.307134, 17.445539], [11.479112, 10.926876, 15.867366], [10.951517, 5.085983, 19.019962], [12.547667, 6.621129, 17.443407], [10.425934, 7.231726, 15.868691], [9.888269, 1.39604, 19.021999], [11.484341, 2.934209, 17.448477], [9.356542, 3.541498, 15.882201], [8.292333, 7.852511, 19.020691], [9.886319, 9.386681, 17.445387], [7.761375, 9.999913, 15.86407], [7.227329, 4.164037, 19.023179], [8.822028, 5.701616, 17.449667], [6.704812, 6.316589, 15.875176], [6.160718, 0.477209, 19.021247], [7.759625, 2.012411, 17.451527], [5.628196, 2.637161, 15.87919], [4.567679, 6.928622, 19.019364], [6.16278, 8.466058, 17.445628], [17.86766, 9.077769, 15.864365], [3.499622, 3.241104, 19.020311], [5.098446, 4.776698, 17.448645], [16.806637, 5.3977, 15.866691], [9.353799, 11.53619, 19.020533], [4.033432, 1.089775, 17.447746], [1.904926, 1.708696, 15.866004], [19.466095, 10.613796, 19.020315], [0.310343, 0.169421, 17.445603], [12.011376, 0.778007, 15.868603]]}}, "notes_on_the_results": {"warnings": ["One barrier is too near zero for this method to settle the type of alignment."]}, "run_times": ["r²SCAN+rVV10 relaxation of a free sheet in VASP, on 8×8 k-points, 2 runs (3 to 4 atoms): 211 to 367 s each on 16 vCPUs (AMD EPYC).", "r²SCAN and HSE06 bands of a free sheet in VASP, on 12×12 k-points, 2 runs (3 to 4 atoms): 139 to 353 s each on 16 vCPUs (AMD EPYC, Intel Xeon).", "r²SCAN bands of a free sheet with spin–orbit coupling in VASP, on 24×24 k-points, 2 runs (3 to 4 atoms): 206 to 667 s each on 16 vCPUs (AMD EPYC).", "r²SCAN+rVV10 search for the stack's spacing in VASP, on 2×2 k-points (87 atoms): 2,897 s on 60 vCPUs (AMD EPYC).", "r²SCAN+rVV10 relaxation of the stack in VASP, on 2×2 k-points (87 atoms): 1,325 s on 60 vCPUs (Intel Xeon).", "r²SCAN+rVV10 energy and dipole of the stack in VASP, on 2×2 k-points (87 atoms): 1,131 s on 60 vCPUs (AMD EPYC).", "r²SCAN+rVV10 energy and dipole of the stack's lower sheet in VASP, on 2×2 k-points (48 atoms): 589 s on 60 vCPUs (Intel Xeon).", "r²SCAN+rVV10 energy and dipole of the stack's upper sheet in VASP, on 2×2 k-points (39 atoms): 459 s on 60 vCPUs (Intel Xeon)."]}